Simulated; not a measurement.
{"formula": "LiPdGa", "space_group": "P-3m1", "property": "electric field gradients and quadrupole couplings", "method": {"name": "r²SCAN", "program": "dft", "known_error": "In our tests on 74 crystals, 83 quadrupole couplings of various elements lay typically 10% from the measured ones, and within 25% four times in five, though small ones can be far off."}, "notes": ["The gradients are for atoms at rest. Vzz is the tensor's principal value of largest size. A coupling is the size of eQVzz/h, for the isotope's tabulated quadrupole moment Q (Stone, IAEA, INDC(NDS)-0833, 2021). A site's number counts its element's sites in the structure's order."], "caution": "Some of these results are doubtful; see the notes after them.", "values": {"sites": {"Li1": {"Vzz_1e21_V_per_m2": 0.16, "asymmetry": 0.0, "isotope": "7Li", "quadrupole_coupling_size_MHz": 0.158, "highest_NQR_line_MHz": 0.079}, "Li2": {"Vzz_1e21_V_per_m2": 0.05, "asymmetry": 0.0, "isotope": "7Li", "quadrupole_coupling_size_MHz": 0.044, "highest_NQR_line_MHz": 0.022}, "Pd": {"Vzz_1e21_V_per_m2": null}, "Ga": {"Vzz_1e21_V_per_m2": -2.43, "asymmetry": 0.0, "Vzz_axis": "along c (towards a neighbouring Pd)", "isotope": "69Ga", "quadrupole_coupling_size_MHz": 10.1, "highest_NQR_line_MHz": 5.03}}}, "structure": {"cell": {"a": 4.321, "c": 5.186}, "sites": [["Li", "1a", 0, 0, 0], ["Li", "1b", 0, 0, 0.5], ["Pd", "2d", "1/3", "2/3", 0.1847], ["Ga", "2d", "1/3", "2/3", 0.6867]], "relaxed_in": "r²SCAN", "starting_structure": "a guess, made by putting other elements into another crystal's structure, and relaxing or resizing it with learned potentials"}, "ground_state": {"method": "r²SCAN", "program": "dft", "energy_above_hull_meV_per_atom": 0, "magnetic_order": "none"}, "notes_on_the_results": {"notes": ["In 10²¹ V/m², Vzz comes out as −0.04 (asymmetry 0.00) at Pd. That isn't given as a value, since it changes much with the k-points.", "By Löwdin's projections, Ga's p orbital along the axis of Vzz holds 0.84 electrons, and the two across it 0.80 each on average. These counts move charge from anions to cations, so they compare only between sites with like neighbours, and to about 0.03 electron. In our tests an imbalance of under 0.2 electron followed the gradient poorly.", "At Li1 and Li2, a coarser mesh of k-points may change the gradient by up to a quarter, or by 0.04 × 10²¹ V/m² where it is small."]}, "run_times": {"this_property": ["r²SCAN single point with electric field gradients (6 atoms, 5,808 k-points): 8 s on 16 vCPUs (Intel Xeon).", "r²SCAN single point with electric field gradients (6 atoms, 2,304 k-points): 31 s on 4 vCPUs (Intel Xeon).", "r²SCAN single point (6 atoms, 1,152 k-points): 20 s on 4 vCPUs (Intel Xeon).", "Together these used 5.5 vCPU-minutes."]}}